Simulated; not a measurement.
{"formula": "PuOs2Si2", "space_group": "I4/mmm", "property": "Mössbauer parameters", "of": {"nucleus": "189Os"}, "method": {"name": "r²SCAN", "program": "dft", "known_error": "These runs use the DFT code's usual PAW data, as the ground state did."}, "notes": ["The parameters are for atoms at rest. Velocities are for the γ ray of 36.2 keV. The coupling is eQVzz, for the ground level's tabulated quadrupole moment Q of +860 mb (Stone, IAEA, INDC(NDS)-0833, 2021).", "The hyperfine field rests on the calculated magnetic order, leaves out its orbital and dipolar parts, which can be as large, and isn't given as a value. It has hardly been tested at this nucleus, and may be several times off.", "The isomer shift is against a source of ¹⁸⁹Ir, from the density at the nucleus by a straight line that is fitted to the measured shifts of 5 sites. So few sites, none of them in an alloy, make the known error itself unsure, and three of them are complex ions, which we calculated in salts of our own choice. We haven't compared this nucleus's calculated couplings with measured ones.", "Spin–orbit coupling is left out, which can move the gradients at and beside Pu and Os. In our tests it moved some heavy elements' by next to nothing, and Bi's in Bi₂Se₃ by over half.", "The gradients are those of the magnetic state, whose order, uneven filling of the orbitals or slight distortion can give a site a gradient or an asymmetry that the structure's symmetry forbids.", "The remaining notes are on the crystal's structure and ground state.", "A partly filled 5f shell has several states in r²SCAN, and a calculation can end in one that is up to 0.1 eV per atom above the lowest, with another gap and another ranking of the magnetic orders. In our tests, r²SCAN's volumes for metals with moments on plutonium ran from 6% too small to 10% too large.", "The ground state's moments on plutonium are the spins alone, without the orbital moments that spin–orbit coupling brings. The real moments on plutonium, and their order, may be quite different, and in many such metals they vanish.", "DFT can miss strong correlation in the 5f bands of plutonium, so the real states at the Fermi level may be quite different.", "r²SCAN can give a metal moments that are too large, or that the real one lacks, and can choose the wrong order."], "values": {"sites": {"Os": {"isomer_shift_mm_per_s": 0.03, "quadrupole_coupling_mm_per_s": 10.38, "Vzz_1e21_V_per_m2": 14.6, "asymmetry": 0, "Vzz_axis": "along c", "contact_hyperfine_field_T": null}}}, "structure": {"cell": {"a": 4.154, "c": 9.841}, "sites": [["Pu", "2a", 0, 0, 0], ["Os", "4d", 0, 0.5, 0.25], ["Si", "4e", 0, 0, 0.3699]], "relaxed_in": "r²SCAN", "starting_structure": "a calculated one from the Materials Project"}, "ground_state": {"method": "r²SCAN", "program": "dft", "energy_above_hull_meV_per_atom": 0, "magnetic_order": "ferromagnetic"}, "notes_on_the_results": {"notes": ["At Os the calculation gives a contact hyperfine field of −0.7 T, counted as positive along the crystal's net spin moment.", "By Löwdin's projections in the DFT code, Os's d orbitals hold 7.18 electrons, and dxy + dx²−y² − (dxz + dyz)/2 − dz² is −0.15, with z along the axis of Vzz. These counts move charge from anions to cations, so they compare only between sites with like neighbours, and to about 0.03 electron. A positive imbalance makes Vzz more positive, but uneven p orbitals, which aren't counted, often outweigh it."]}, "run_times": {"this_property": ["r²SCAN single point with electric field gradients, 3 runs (5 atoms, 4,800 k-points, spin-polarised): 85 to 91 s each on 4 vCPUs (Intel Xeon), summing to 4.4 min.", "r²SCAN single point with electric field gradients on a coarser k-mesh as a check, 3 runs (5 atoms, 2,025 k-points, spin-polarised): 50 s to 1.9 min each on 4 vCPUs (Intel Xeon), summing to 3.8 min.", "r²SCAN single point (5 atoms, 1,152 k-points, spin-polarised): 45 s on 4 vCPUs (Intel Xeon).", "Together these used 36 vCPU-minutes."]}}